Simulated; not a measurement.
{"formula": "CuMg30ZnO32", "space_group": "Pmmm", "property": "magnetic ground state among collinear orders", "method": {"name": "r²SCAN+U (U = 3 eV on Cu)", "program": "dft", "known_error": "It can choose the wrong order, or give one to a crystal that really has none, and on three antiferromagnets of divalent Cu in our tests, r²SCAN with a U made the strongest coupling 1.3 to 1.9 times the measured one. Its competing phases and elements may have used any of our builds. Put on one zero, their energies agreed within 0.13 meV per atom in nine of ten, but about one magnetic run in fifty ended in another state."}, "notes": ["The moments are spins alone, and a site's is that within a sphere whose radius is about 0.4 of its atom's shortest bond.", "A label such as O1 counts that element's sites, in the structure's order.", "In our tests on ten oxides and oxychlorides of divalent Cu, the gap in r²SCAN with a U missed measured ones by 0.4 eV on average, and was from 1.0 too narrow to 0.4 too wide.", "With a U, an order of the d orbitals can distort a crystal far more than it really does."], "caution": "Some of these results are doubtful; see the notes after them.", "structure": {"cell": {"a": 8.38, "b": 8.432, "c": 8.433}, "sites": [["Cu", "1a", 0, 0, 0], ["Mg", "1b", 0.5, 0, 0], ["Mg", "1c", 0, 0, 0.5], ["Mg", "1e", 0, 0.5, 0], ["Mg", "1f", 0.5, 0.5, 0], ["Mg", "1g", 0, 0.5, 0.5], ["Mg", "1h", 0.5, 0.5, 0.5], ["Mg", "4u", 0, 0.2495, 0.2496], ["Mg", "4v", 0.5, 0.2497, 0.2498], ["Mg", "4w", 0.2484, 0, 0.2508], ["Mg", "4x", 0.2498, 0.5, 0.2501], ["Mg", "4y", 0.2482, 0.2508, 0], ["Mg", "4z", 0.2499, 0.2501, 0.5], ["Zn", "1d", 0.5, 0, 0.5], ["O", "2i", 0.2425, 0, 0], ["O", "2j", 0.249, 0, 0.5], ["O", "2k", 0.2512, 0.5, 0], ["O", "2l", 0.2503, 0.5, 0.5], ["O", "2m", 0, 0.257, 0], ["O", "2n", 0, 0.2507, 0.5], ["O", "2o", 0.5, 0.2482, 0], ["O", "2p", 0.5, 0.2526, 0.5], ["O", "2q", 0, 0, 0.2568], ["O", "2r", 0, 0.5, 0.2507], ["O", "2s", 0.5, 0, 0.2446], ["O", "2t", 0.5, 0.5, 0.2496], ["O", "8A", 0.2502, 0.2494, 0.2498]], "relaxed_in": "r²SCAN+U (U = 3 eV on Cu)", "starting_structure": "a calculated one from the Materials Project"}, "values": {"magnetic_order": "ferromagnetic", "kind_of_order_is_decided_in_this_method": false, "net_moment_μB_per_formula_unit": 1.0, "magnetisation_T": 0.02, "site_moments_μB": {"Cu": 0.72, "O1": 0.08}}, "ground_state": {"method": "r²SCAN+U", "program": "dft", "energy_above_hull_meV_per_atom": 9}, "notes_on_the_results": {"notes": ["The crystal's relaxation began in space group P4/mmm with 64 atoms in the primitive cell, and didn't keep that symmetry.", "The magnetic order is undecided, since the lowest states are too close to rank with confidence. One of them has opposed spins and no net moment, and the values are for another. The spins lie 8.4 Å or more apart and hardly couple, so they would be paramagnetic at all but the lowest temperatures.", "This is the lowest state found from nine collinear starts. With the full k-points, and relaxed only where that promised a gain, the best other state, in which the share of Cu–Cu pairs that are opposed is all at 8.38 Å and none at 8.43 Å, lies within 0.1 meV per Cu of it.", "The electrons with a U may settle in several states, and this is the lowest that a search found in this cell. The orbitals with a U have less symmetry than the starting structure, and the atoms were free to follow."]}}